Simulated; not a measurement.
{"formula": "C19H12CoN4O4", "space_group": "Cc", "property": "band gap and magnetic moments under pressure", "method": {"name": "r²SCAN+rVV10, from cells of slightly less and more volume with the shape and atoms relaxed, at 0 K", "program": "dft", "known_error": "In our tests of r²SCAN on nine mostly stiff crystals without moments, the gap's dE/d ln V was on average 1.0 eV from the measured one and its dE/dP 7 meV per GPa, though a soft crystal's error per GPa can be many times that, and those tests say nothing of a magnet's slopes."}, "notes": ["Its molecules, chains or layers are only weakly bound to one another, so the modulus, and any slope per GPa, is rough.", "The remaining notes are on the crystal's structure and ground state.", "Without a U, the gap in r²SCAN+rVV10 of a compound with moments on an open d shell can be several times too narrow.", "r²SCAN+rVV10 can choose the wrong magnetic order, or give one to a crystal that really has none."], "caution": "Some of these results are doubtful; see the notes after them.", "structure": {"cell": {"a": 9.929, "b": 23.45, "c": 7.774, "beta": 118.75}, "sites": [["Co", "4a", 0.0019, 0.1116, -0.008], ["C", "4a", 0.0083, 0.4353, 0.5863], ["C", "4a", 0.0154, 0.2925, 0.0529], ["C", "4a", 0.0218, 0.2336, 0.0794], ["C", "4a", 0.0814, 0.4489, 0.1506], ["C", "4a", 0.0827, 0.2072, 0.273], ["C", "4a", 0.1326, 0.1218, 0.4396], ["C", "4a", 0.1306, 0.2382, 0.4455], ["C", "4a", 0.1478, 0.4547, 0.6056], ["C", "4a", 0.185, 0.487, 0.1396], ["C", "4a", 0.1817, 0.1493, 0.6182], ["C", "4a", 0.182, 0.2085, 0.62], ["C", "4a", 0.2488, 0.4156, 0.5735], ["C", "4a", 0.2546, 0.0459, 0.0764], ["C", "4a", 0.3314, 0.4674, 0.1633], ["C", "4a", 0.4063, 0.0268, 0.0993], ["C", "4a", 0.3988, 0.2237, 0.2075], ["C", "4a", 0.4098, 0.2818, 0.2444], ["C", "4a", 0.4442, 0.0313, 0.6314], ["C", "4a", 0.453, 0.1859, 0.3645], ["O", "4a", 0.1671, 0.0093, 0.0869], ["O", "4a", 0.2209, 0.0988, 0.0455], ["O", "4a", 0.2153, 0.3644, 0.5283], ["O", "4a", 0.3825, 0.4167, 0.2115], ["N", "4a", 0.0866, 0.1499, 0.2717], ["N", "4a", 0.377, 0.4375, 0.5817], ["N", "4a", 0.4136, 0.4935, 0.6308], ["N", "4a", 0.4705, 0.3029, 0.4266], ["H", "4a", 0.0591, 0.3202, 0.1797], ["H", "4a", 0.1136, 0.4045, 0.1801], ["H", "4a", 0.1292, 0.0756, 0.4308], ["H", "4a", 0.1303, 0.2843, 0.4468], ["H", "4a", 0.2161, 0.1247, 0.7509], ["H", "4a", 0.2196, 0.2322, 0.7552], ["H", "4a", 0.3479, 0.2078, 0.0586], ["H", "4a", 0.3649, 0.0601, 0.6444], ["H", "4a", 0.3696, 0.3132, 0.1276], ["H", "4a", 0.4442, 0.1403, 0.3383], ["H", "4a", 0.4808, 0.1096, 0.0574], ["H", "4a", 0.5166, 0.4963, 0.1378]], "relaxed_in": "r²SCAN+rVV10", "starting_structure": "a measured one from the Crystallography Open Database"}, "values": {"gap_slope_with_pressure_meV_per_GPa": 2.6, "gap_slope_with_log_volume_eV": -0.04, "least_direct_gap_slope_with_log_volume_eV": -0.03, "log_moment_slope_with_log_volume": 0.04, "hydrostatic_bulk_modulus_GPa": 15.3}, "ground_state": {"method": "r²SCAN+rVV10", "program": "dft", "energy_above_hull_meV_per_atom": 221, "band_gap_eV": 1.59, "magnetic_order": "ferromagnetic", "kind_of_order_is_decided_in_this_method": false}, "notes_on_the_results": {"notes": ["With 2% less and more volume (steps of 0.02 in ln V), and the shape and atoms relaxed, in the same magnetic order, the pressure changes by +0.34 and −0.28 GPa, which is a bulk modulus of 15.3 GPa. Each 1% of volume changes a by 0.16%, b by 0.11% and c by 0.85%, and the angles too.", "The r²SCAN+rVV10 gap changes by +1 meV when squeezed and by −1 meV when stretched, so dE/d ln V is −0.04 eV and dE/dP is 2.6 meV per GPa.", "The gap stays direct, so the least direct gap has nearly the same slope.", "The integral of the spin density's size, which is 0.08 μB per atom, changes by −0.08% when squeezed and by +0.10% when stretched, so d ln m/d ln V is 0.04. The net moment doesn't change.", "A slope of under 1 eV in the volume is within the method's error, so even its sign is unsure.", "The remaining notes are on the crystal's structure and ground state.", "The magnetic order is undecided, since the lowest states are too close to rank with confidence."]}, "run_times": {"this_property": ["r²SCAN+rVV10 relaxation in a fixed cell, 9 runs (80 atoms, 48 k-points, spin-polarised): from 54 s (1 step) to 6.5 min (10 steps) on 16 vCPUs, summing to 33 min.", "r²SCAN+rVV10 single point with band energies, 3 runs (80 atoms, 48 k-points, spin-polarised): from 71 s (bands at 24 k-points) to 1.7 min (bands at 42 k-points) on 16 vCPUs (AMD EPYC), summing to 4.2 min.", "Together these used 9.8 vCPU-hours."]}}